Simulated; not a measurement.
{"formula": "YPd2Sn", "space_group": "P6_3/mmc", "property": "Mössbauer parameters", "of": {"nucleus": "119Sn"}, "method": {"name": "r²SCAN", "program": "dft", "known_error": "In our tests its isomer shifts missed 27 measured ones by 0.12 mm/s on average, and its splittings were typically a quarter off, and too large for tin(II)."}, "notes": ["The parameters are for atoms at rest. Velocities are for the γ ray of 23.87 keV. The splitting has the sign of eQVzz, for the excited level's tabulated quadrupole moment Q of −132 mb (Stone, IAEA, INDC(NDS)-0833, 2021).", "The isomer shift is against CaSnO₃ or SnO₂, from the density at the nucleus by a straight line that is fitted to the measured shifts of 27 sites. How well it ranks similar crystals hasn't been tested.", "Spin–orbit coupling is left out, which can move the gradients at and beside Sn. In our tests it moved some heavy elements' by next to nothing, and Bi's in Bi₂Se₃ by over half."], "values": {"sites": {"Sn": {"isomer_shift_mm_per_s": 1.63, "quadrupole_splitting_mm_per_s": -1.38, "Vzz_1e21_V_per_m2": 16.6, "asymmetry": 0, "Vzz_axis": "along c"}}}, "structure": {"cell": {"a": 4.554, "c": 8.971}, "sites": [["Y", "2c", "1/3", "2/3", 0.25], ["Pd", "4f", "1/3", "2/3", 0.5849], ["Sn", "2a", 0, 0, 0]], "relaxed_in": "r²SCAN", "starting_structure": "a calculated one from the Alexandria database"}, "ground_state": {"method": "r²SCAN", "program": "dft", "energy_above_hull_meV_per_atom": 0, "magnetic_order": "none"}, "notes_on_the_results": {"notes": ["By Löwdin's projections, Sn's valence shell holds 1.36 s and 3.00 p electrons, of which the p orbital along the axis of Vzz holds 0.92 electrons, and the two across it 1.04 each on average. These counts move charge from anions to cations, so they compare only between sites with like neighbours, and to about 0.03 electron. In our tests an imbalance of under 0.2 electron followed the gradient poorly. In a few test crystals an s electron was worth about +3.6 mm/s of shift, and a p electron −0.4."]}, "run_times": {"this_property": ["r²SCAN single point with electric field gradients (8 atoms, 2,916 k-points): 11 s on 16 vCPUs (AMD EPYC).", "r²SCAN single point with electric field gradients (8 atoms, 1,372 k-points): 20 s on 4 vCPUs (AMD EPYC).", "r²SCAN single point (8 atoms, 726 k-points): 21 s on 4 vCPUs (AMD EPYC).", "Together these used 5.7 vCPU-minutes."]}}